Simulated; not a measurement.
{"formula": "ScPSe3S", "space_group": "P-1", "property": "orbital make-up of the electronic states", "method": {"name": "r²SCAN+rVV10, with Löwdin's projections of the states", "program": "our DFT code", "known_error": "In our tests on 61 crystals, our DFT code and VASP agreed within 0.05 eV on a centre and 1 point on a share nine times in ten, but another choice of orbitals often changes a share by 10 to 60% of itself, and typically moves a centre by 0.1 eV, or by 0.3 for an early metal's d and 0.7 for a metal's p."}, "notes": ["Our DFT code projects the states on free atoms' orbitals, made orthogonal by Löwdin's method, and our own script averages over energy, so counts and shares are approximate.", "A shell's centre is the mean energy of the middle 80% of its filled states, over all its element's atoms, and its marks are the means around their 10% and 90% points. Its count includes its share of the bonds, so a formally empty shell has one too.", "Energies are from the valence-band top, and states are counted down to −17 eV. A shell may have gaps between its marks, so its centre is a mean and needn't be a level. Weight in a distant band can pull a mark far out, and the centre too.", "The shares of the highest filled and the lowest empty state are means over any states that are degenerate with them. Those within 0.3 eV can differ, since a flatter band nearby can outweigh that state.", "The rest of the states lies in shells that aren't named, such as most elements' outer s, or in no orbital, as between the atoms. Most metals' empty p shells aren't projected on, so their neighbours' counts and shares take in part of that weight.", "The d shell of Sc is wide enough to take in part of the neighbours' states, so its weight in the filled states can be too high.", "These states are calculated without spin–orbit coupling, which would split Se 4p.", "The remaining notes are on the crystal's structure and ground state.", "The gap in r²SCAN+rVV10 is typically 20 to 30% too narrow, by our tests."], "caution": "The crystal's structure or ground state is in some doubt; see the notes after the results.", "structure": {"cell": {"a": 6.424, "b": 6.786, "c": 6.842, "alpha": 82.55, "beta": 88.5, "gamma": 81.86}, "sites": [["Sc", "2i", 0.2057, 0.193, 0.0664], ["P", "2i", 0.3141, 0.7735, 0.8087], ["Se", "2i", 0.0792, 0.0462, 0.7369], ["Se", "2i", 0.1104, 0.5446, 0.7695], ["Se", "2i", 0.4046, 0.7761, 0.1189], ["S", "2i", 0.4224, 0.2469, 0.3578]], "relaxed_in": "r²SCAN+rVV10", "starting_structure": "a calculated one from the Open Quantum Materials Database"}, "values": {"filled_shells": {"Sc 3d": {"electrons_per_atom": 1.6, "centre_eV": -2.05, "lower_mark_eV": null, "upper_mark_eV": -0.5}, "P 3p": {"electrons_per_atom": 2.9, "centre_eV": null, "lower_mark_eV": null, "upper_mark_eV": -3.8}, "Se 4p": {"electrons_per_atom": 4.5, "centre_eV": -2.27, "lower_mark_eV": -5.5, "upper_mark_eV": -0.5}, "S 3p": {"electrons_per_atom": 4.5, "centre_eV": -2.47, "lower_mark_eV": -5.7, "upper_mark_eV": -0.7}}, "shares_within_0.3_eV_of_the_valence_band_top_percent": {"Se 4p": 74, "S 3p": 16, "Sc 3d": 7, "the rest": 3}, "shares_within_0.3_eV_of_the_conduction_band_bottom_percent": {"Sc 3d": 46, "Se 4p": 21, "S 3p": 7, "P 3p": 2, "the rest": 24}, "shares_of_the_highest_filled_state_percent": {"Se 4p": 74, "S 3p": 18, "Sc 3d": 5, "the rest": 2}, "shares_of_the_lowest_empty_state_percent": {"Sc 3d": 44, "Se 4p": 21, "S 3p": 8, "P 3p": 1, "the rest": 26}}, "ground_state": {"method": "r²SCAN+rVV10", "program": "our DFT code", "energy_above_hull_meV_per_atom": 8, "magnetic_order": "none"}, "notes_on_the_results": {"notes": ["Part of P 3p lies far down, among the s bands, which pull its lower mark down to −13.0 eV, and can pull its centre too, which comes out at −6.91 eV, so neither is given as a value.", "Part of Sc 3d lies far down, among the s bands, which pull its lower mark down to −8.6 eV, so that isn't given as a value.", "The remaining notes are on the crystal's structure and ground state.", "Another structure of this formula, one from OQMD in space group P-1 too but with its atoms arranged differently, lies 6 meV per atom below the crystal."]}, "run_times": {"this_property": ["Our DFT code, r²SCAN+rVV10 single point with density of states (12 atoms, 4×4×4 k-mesh, 648-point k-mesh for the density of states): 55 s on 16 vCPUs (AMD EPYC)."]}}